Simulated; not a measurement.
{"formula": "NaGaCl4", "space_group": "P2_12_12_1", "property": "Pockels effect", "method": {"name": "r²SCAN perturbation theory for χ⁽²⁾, the Raman tensors and the Born charges, and r²SCAN+rVV10 finite displacements for the vibrations at Γ, in a clamped cell at 0 K and at low optical frequency", "program": "The DFT code, with our own scripts for combining those by Veithen, Gonze and Ghosez's formula", "known_error": "In our tests on ten bulk crystals with gaps over 1.5 eV in r²SCAN, a main entry was typically 16% from the measured one and 0.6 to 1.3 times it, but three or four times off against films of AlN and GaN, and other entries were rougher."}, "notes": ["r is in Voigt's notation, with x, y and z along a, b and c. Symmetry gives the entries that aren't listed, and all change sign in the inverted crystal.", "Each largest value is over all polarisations of the light and directions of the field. The field's sense, which isn't given, is the one that makes r positive, and its parts' signs follow that.", "A field E changes the refractive index n by −n³rE/2.", "A direction in square brackets is a lattice vector's.", "The remaining notes are on the crystal's structure and ground state.", "The gap of a halide in r²SCAN+rVV10 is typically 25 to 35% too narrow, by our tests."], "structure": {"cell": {"a": 6.125, "b": 9.675, "c": 10.06}, "sites": [["Na", "4a", 0.0594, 0.0373, 0.3684], ["Ga", "4a", 0.0339, 0.7369, 0.7128], ["Cl", "4a", 0.1371, 0.5586, 0.5966], ["Cl", "4a", 0.1722, 0.7293, 0.913], ["Cl", "4a", 0.1751, 0.9246, 0.6245], ["Cl", "4a", 0.1769, 0.7568, 0.2844]], "relaxed_in": "r²SCAN+rVV10", "starting_structure": "a calculated one from the Materials Project"}, "values": {"largest_r_pm_per_V": 0.4, "largest_n3r_pm_per_V": 1.77, "largest_n3r_over_the_permittivity_along_the_field_pm_per_V": 0.32, "of_the_largest_r": {"light_polarised": "along [011]", "field": "along a", "electrons_part_pm_per_V": 0.09, "ions_part_pm_per_V": 0.31, "clamped_permittivity_along_the_field": 5.53, "vibrations_that_give_most": [{"frequency_cm-1": 194, "part_pm_per_V": -0.44, "kinetic_energy": "57% on Cl and 34% on Na"}, {"frequency_cm-1": 89, "part_pm_per_V": -0.4, "kinetic_energy": "60% on Na and 39% on Cl"}, {"frequency_cm-1": 137, "part_pm_per_V": 0.32, "kinetic_energy": "90% on Cl"}]}, "r_pm_per_V": {"r41": -0.4, "r63": 0.37, "r52": 0.15}, "electrons_parts_pm_per_V": {"r41": -0.09, "r63": -0.09, "r52": -0.09}, "ions_parts_pm_per_V": {"r41": -0.31, "r63": 0.46, "r52": 0.25}, "refractive_indices_for_light_polarised": {"along a": 1.646, "along b": 1.64, "along c": 1.635}}, "ground_state": {"method": "r²SCAN+rVV10", "program": "dft", "energy_above_hull_meV_per_atom": 0, "magnetic_order": "none"}, "notes_on_the_results": {"notes": ["The electrons' response keeps r²SCAN's own gap, which is about 5.1 eV on its k-mesh, though a mesh can miss the band edges. The cell is clamped, as above its acoustic resonances, so the part that a piezoelectric strain adds is left out.", "An assumed error of 0.06 eV/Å² in the force constants could change the largest r by about 0.11 pm/V.", "The product n³r is largest for about the same light and field as r.", "The ratio of n³r to the clamped permittivity along the field is largest for about the same light and field as r."]}, "run_times": {"this_property": ["r²SCAN DFPT Raman tensors and χ⁽²⁾ with their ground state (24 atoms, 12 k-points, further k-points of its own for the field's response): 1.8 min on 16 vCPUs (Intel Xeon).", "r²SCAN+rVV10 finite-difference Γ-point phonons with their ground state (24 atoms, 16 k-points): 2.6 min on 16 vCPUs (AMD EPYC).", "r²SCAN DFPT permittivity and Born charges with their ground state (24 atoms, 16 k-points, further k-points of its own for the field's response): 18 s on 16 vCPUs (AMD EPYC).", "Together these used 75 vCPU-minutes."]}}